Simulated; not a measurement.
{"formula": "Te2SeO7", "space_group": "Pmn2_1", "property": "relaxed structure and formation energy", "method": {"name": "r²SCAN+rVV10", "program": "our DFT code", "known_error": "On layered crystals in our tests, it missed measured formation enthalpies by 0.08 eV per atom and volumes by 1.9% on average. Its competing phases and elements may have used any of our builds. Put on one zero, their energies agreed within 0.13 meV per atom in nine of ten, but about one magnetic run in fifty ended in another state."}, "notes": ["A learned potential took the relaxation's first steps, and DFT finished it. No distortion of lower symmetry was looked for, except any that an order of spins or orbitals brings, so the crystal may be unstable against one.", "The values with spin–orbit coupling rest on a further run, with no atom moved. All the others leave it out. In our tests on six compounds, our DFT code and VASP differed by 0.01 eV per atom on average in the coupling's effect on the formation energy.", "The hull is built from a list of measured and predicted phases of these elements, in the same method. Most of those were relaxed by a learned potential and then loosely by DFT, which in a few left the potential's cell as it was.", "A label such as O1 counts that element's sites, in the structure's order.", "Our list of phases has no other structure of this formula, so none was compared.", "The gap in r²SCAN+rVV10 is typically 20 to 30% too narrow, by our tests."], "structure": {"cell": {"a": 8.577, "b": 7.371, "c": 4.768}, "sites": [["Te", "4b", 0.2062, 0.1709, 0], ["Se", "2a", 0, 0.4595, 0.4315], ["O", "2a", 0, 0.103, 0.1293], ["O", "2a", 0, 0.3027, 0.6792], ["O", "2a", 0, 0.6649, 0.5561], ["O", "4b", 0.1588, 0.431, 0.2363], ["O", "4b", 0.2147, 0.9165, 0.8469]], "relaxed_in": "r²SCAN+rVV10", "before_relaxation": {"source": "a calculated one from the Open Quantum Materials Database", "space_group": "Pmn2_1", "cell": {"a": 8.265, "b": 7.541, "c": 4.651}, "sites": [["Te", "4b", 0.213, 0.1704, 0], ["Se", "2a", 0, 0.459, 0.4328], ["O", "2a", 0, 0.113, 0.1598], ["O", "2a", 0, 0.3084, 0.6995], ["O", "2a", 0, 0.6653, 0.5563], ["O", "4b", 0.1692, 0.431, 0.2364], ["O", "4b", 0.2005, 0.9153, 0.8579]]}}, "values": {"formation_energy_eV_per_atom": -0.939, "energy_above_hull_meV_per_atom": 37, "cohesive_energy_eV_per_atom": 3.7, "band_gap_eV": 3.64, "gap_is_direct": false, "least_direct_gap_eV": 3.8, "density_g_per_cm3": 4.92, "volume_Å3_per_atom": 15.07, "magnetic_order": "none", "formation_energy_with_spin_orbit_eV_per_atom": -0.926, "band_gap_with_spin_orbit_eV": 3.6, "least_direct_gap_with_spin_orbit_eV": 3.73, "dimensions_of_bonding": 2, "is_polar": true, "nearest_neighbours_Å": {"Se–O": 1.63, "Te–O": 1.9}, "neighbours": {"Te": "4 O (3 at 1.90 to 2.01 and 1 at 2.26 Å)", "Se": "4 O (1 at 1.63, 1 at 1.65 and 2 at 1.66 Å) [SeO₄ tetrahedron]", "O1 and O5": "2 Te at 1.90 to 2.01 Å (130 to 132° apart)", "O2 and O3": "1 Se at 1.63 to 1.65 Å", "O4": "1 Se at 1.66 Å and 1 Te at 2.26 Å (Se–O–Te 122°)"}, "lowest_mixture_of_other_formulas": [{"formula": "TeSeO4", "space_group": "Ima2", "share_of_atoms": 0.6, "formation_energy_eV_per_atom": -0.95, "structure_is_from": "the Materials Project"}, {"formula": "TeO3", "space_group": "R-3c", "share_of_atoms": 0.4, "formation_energy_eV_per_atom": -1.014, "structure_is_from": "the Materials Project"}], "energy_above_that_mixture_meV_per_atom": 37}, "measured": ["Measured: density 4.85 g/cm³ (X-ray diffraction).", "Measured: density 4.82 g/cm³ (directly measured density, not X-ray)."], "notes_on_the_results": {"notes": ["Through its 4 O, Te shares corners with 3 Te (Te–O–Te 130 to 132°) and 1 Se. Through its 4 O, Se shares corners with 2 Te.", "The strongest bonds, judged by their lengths, form layers, and the shortest contact between those is Te–O at 2.81 Å.", "The formation energy is relative to trigonal Te, trigonal Se and O₂ molecules.", "The relaxed crystal is itself among the listed phases, one built by analogy with a form of Te₂SO₇.", "No moments survive from a start with parallel spins.", "The band gap is indirect, from the zone-boundary point k = (0, 0.5, 0) to the zone-boundary point k = (0, 0.5, 0.5). The least direct gap lies at the zone-boundary point k = (0, 0.5, 0). Here k is in the reciprocal axes of the conventional cell."]}, "run_times": {"relaxation_and_ground_state": ["The learned potential PET-MAD, first guess at the structure, which DFT may not use (20 atoms): 20 s on 4 vCPUs (AMD EPYC).", "Our DFT code, r²SCAN+rVV10 single point, 2 runs (20 atoms): 9 s (24 k-points) and 32 s (45 k-points, spin-polarised) on 4 vCPUs (AMD EPYC).", "Our DFT code, r²SCAN+rVV10 relaxation, 2 runs (20 atoms): 15 s (144 k-points, 2 steps) and 21 s (45 k-points, 11 steps) on 16 vCPUs (AMD EPYC).", "Our DFT code, r²SCAN+rVV10 single point with band energies, 2 runs (20 atoms, 45 k-points): 11 s (bands at 47 k-points) and 12 s (bands at 64 k-points) on 16 vCPUs (AMD EPYC).", "Our DFT code, r²SCAN+rVV10 single point with band energies (20 atoms, 45 k-points, bands at 10 k-points): 15 s on 4 vCPUs (AMD EPYC).", "Our DFT code, r²SCAN+rVV10+SOC single point with band energies (20 atoms, 24 k-points, bands at 11 k-points): 25 s on 16 vCPUs (AMD EPYC).", "Together these used 27 vCPU-minutes."]}}